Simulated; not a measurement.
{"property": "capture of carriers at a defect's level", "host": "wurtzite GaN", "formula": "GaN", "space_group": "P6_3mc", "defect": "F on a site of N next to Mn on a site of Ga", "symbol": "F_N–Mn_Ga", "level": "(+2/+1)", "series": ["Capture at the levels of F_N–Mn_Ga in wurtzite GaN", "Capture at the (+2/+1) level of F_N in wurtzite GaN, alone and with a neighbouring defect", "Capture at the (+2/+1) level of Mn_Ga in wurtzite GaN, alone and with a neighbouring defect"], "method": "Every value is calculated by DFT, and not measured, in our plane-wave PAW DFT code. Each is under its method's name: the screened hybrid HSE06; DD-r²SCAN, which is r²SCAN with a share of 1/ε∞ = 0.184 of unscreened exact exchange; the middle-range hybrid HISS; or plain r²SCAN, whose gap is too narrow. The cell has 156 sites, on r²SCAN's lattice, with one mean-value k-point and smooth cutoffs centred on 510 eV (HSE06 and HISS) and 570 eV (DD-r²SCAN and r²SCAN). Each charge's start came from a search of many sites, shapes and spins in r²SCAN and HSE06, on an earlier build. HSE06 relaxed those starts. To find two states that a downhill path joins, one charge's structure is then given the other charge and relaxed. Each method relaxed both states at those spins, and followed each along the line through the minima, with closed shells kept unpolarised. Lower electronic states were searched for at both minima's structures, and not at the other points. The points take a looser SCF tolerance than the default, which moved a test's energy by under 0.2 meV. Where the carrier leaves its orbital on the defect, the difference of the two curves is extended as a straight line. Levels have Kumagai and Oba's correction (Phys. Rev. B 89, 195205), and count from that method's own band edges. The ions beyond the cell are added, as a second vibration that a point charge displaces, to the relaxation energies, Huang–Rhys factors, light, barriers and cross-sections. Cross-sections follow Alkauskas, Yan and Van de Walle (Phys. Rev. B 90, 075202), on each method's anharmonic curves. All take HSE06's electron–phonon coupling with the bands within 26 meV of the edge, uncorrected for the cell's charge, and a point charge's Sommerfeld factor at HSE06's harmonic mean mass. That analysis is by our own code. There is no spin–orbit coupling, dispersion term, vibrational entropy or narrowing of the gap by vibrations.", "lab_check": {"result": "This kind missed most of the marks that were set before it was compared with measurements. Only its levels passed. The figures are HSE06's, mostly for Si, Ge and GaN, and no gate oxide or silicon nitride was checked.", "levels": "Passed in HSE06 and DD-r²SCAN, and missed in the other two. 55 of 57 were found, and missed by 0.13 eV on average (10% of the gap), and by up to 0.67. DD-r²SCAN's missed by 0.13, HISS's by 0.18 and r²SCAN's by 0.28. Differences within a host missed by 0.14 eV, which is 90% of their mean size, though those over 0.2 eV had the right sign in 93% of pairs. The only three in oxides (Ga₂O₃ and ZnO) were all about 0.4 eV too shallow (34 to 71% of their depth). HSE06's gaps of GaN and AlN are 8% too narrow, and the other hybrids' 5 to 16% too wide. Oxides' gaps may be further off.", "relaxation_energies": "Missed. 20 were too large by 0.17 eV on average (53% of the measured mean), as an offset and not a factor, and the other hybrids' were larger still. In GaN about 0.07 eV of that comes from how the measured ones are defined. Changes within a host were good to 28%, and those over 0.1 eV had the right sign in 96% of pairs. Ten phonon energies were 37% too low, largely as they leave out the ions beyond the cell.", "light": "Missed. All 16 energies were too low, by 0.45 eV on average (17%; DD-r²SCAN's missed by 12% and HISS's by 11%) and by up to 1.3 in ZnO, though changes over 0.2 eV within a host all had the right sign. Ten widths in GaN were within 11% on average, but their order was unreliable.", "cross_sections": "Missed badly. 30 of 44 got a value. The 16 that release under three times their relaxation energy were off by a median factor of 10, and by up to 10⁵. The other 14 were off by a median factor of about 6,000, and by up to 10¹⁰ or more, nearly all too low, as were all 7 at attractive centres.", "barriers": "Missed. The cross-sections' own had a value for only 11, which missed by 0.02 eV on average, or as much as their size. Of the 16 classical barriers on the curves, 8 were under 0.1 eV, and the rest were 0.12 to 2.3 eV. So a high barrier or a small cross-section here doesn't show that the real capture is slow."}, "known_error": "A random sample, of 69 levels of 25 defects, was repeated in HSE06 in a cell about twice as large, at one k-point. In gaps over 2 eV the levels moved by 0.3% of the gap on average, the relaxation energies by 1.5% of their mean and the barriers by 5% of theirs. In narrower gaps those were 1.3%, 7% and 27%, the last mostly in a few cases. Cross-sections typically moved under twofold, but at worst by over 10⁵ (in Ge). By the later, fuller set of those repeats, about one in nine distances between the minima, and one in seven Huang–Rhys factors, moved by 10% or more. Searching 26 crossings in all coordinates changed their barriers by about 20% of their mean, and lowered 5 by over 0.1 eV. In a small cell, VASP's HSE06 repeated 172 sums of the two relaxation energies to 0.3% of their mean in the wider gaps, and to 0.5% in the narrower. In one more it ended in another electronic state, and was 55% higher. A barrier that rests on an extended curve is rough. Searching 61 defects again, with three times the random moves, found a lower state at 7 of their 183 stable charges (4%).", "definitions": "Q is the mass-weighted distance along the straight line from the higher charge's minimum (x = 0) to the lower's (x = 1). A charge's relaxation energy is its energy at the other's structure above its own minimum. Its phonon energy is from the cell's curvature along Q about that minimum, and its Huang–Rhys factor counts the phonons in its relaxation. A barrier on the curves is the least classical energy at which the two states meet, with the carrier at its band's edge. Tunnelling or a crossing off the line can make a real activation energy far lower, and a repulsive centre's field adds to it. Marcus's is (released − λ)²/4λ, for the mean relaxation energy λ, where the two are within twofold. A capture is inverted if it releases more than the final charge's relaxation energy. Light's energies are vertical ones, between the level and that band's edge. They're given where they lie in the gap and both charges keep the carrier on the defect, and don't show that it glows. A width is at half height, for a Gaussian. It takes one vibration along the line for all those in the cell, and so is narrower than they would give wherever soft and stiff ones both take part. A cross-section is for direct capture by many phonons alone, into one final structure, and is the coefficient over √(3kT/m), with the density-of-states mass. It leaves out capture through excited or hydrogen-like states, other vibrations, Auger capture and light, so a real one can be far larger. The carrier is taken to be in its band, though many oxides trap holes by themselves. A host's atom between the sites, with an empty site beside it, has sometimes just swung aside by about 1 Å, with its bonds whole. A small v is a vacancy.", "band_gap_eV": {"HSE06": 3.21, "DD-r²SCAN": 3.69, "HISS": 4.06, "r²SCAN": 2.36}, "level_above_valence_band_eV": {"HSE06": 0.72, "DD-r²SCAN": 0.86, "HISS": 0.77, "r²SCAN": 0.55}, "distance_between_the_minima_u½Å": {"HSE06": 1.73, "DD-r²SCAN": 1.69, "HISS": 1.69, "r²SCAN": 1.68}, "longest_move_of_an_atom_Å": {"HSE06": 0.17, "DD-r²SCAN": 0.17, "HISS": 0.17, "r²SCAN": 0.16}, "part_of_each_relaxation_energy_from_ions_beyond_the_cell_eV": 0.14, "states": [{"charge": 2, "net_spin_μB": 4, "structure_in_HSE06": "One F lies on a 4-fold site of N, with 3 Ga at 2.17 to 2.23 Å and 1 Mn at 2.29 Å. One Mn lies on a 4-fold site of Ga, with 3 N at 1.90 to 1.91 Å and 1 F at 2.29 Å. Those two atoms are 2.29 Å apart.", "relaxation_energy_eV": {"HSE06": 0.69, "DD-r²SCAN": 0.67, "HISS": 0.74, "r²SCAN": 0.6}, "phonon_energy_meV": {"HSE06": 42, "DD-r²SCAN": 42, "HISS": 45, "r²SCAN": 39}, "Huang_Rhys_factor": {"HSE06": 15.0, "DD-r²SCAN": 14.0, "HISS": 15.0, "r²SCAN": 13.0}}, {"charge": 1, "net_spin_μB": 5, "structure_in_HSE06": "One F lies on a 4-fold site of N, with 3 Ga at 2.14 to 2.22 Å and 1 Mn at 2.29 Å. One Mn lies on a 4-fold site of Ga, with 3 N at 2.02 to 2.03 Å and 1 F at 2.29 Å. Those two atoms are 2.29 Å apart.", "relaxation_energy_eV": {"HSE06": 0.8, "DD-r²SCAN": 0.79, "HISS": 0.88, "r²SCAN": 0.7}, "phonon_energy_meV": {"HSE06": 42, "DD-r²SCAN": 43, "HISS": 46, "r²SCAN": 40}, "Huang_Rhys_factor": {"HSE06": 17.0, "DD-r²SCAN": 17.0, "HISS": 18.0, "r²SCAN": 15.0}}], "electron_capture": {"reaction": "F_N–Mn_Ga(+2) + e⁻ → F_N–Mn_Ga(+1)", "centre": "attractive", "energy_released_eV": {"HSE06": 2.5, "DD-r²SCAN": 2.83, "HISS": 3.28, "r²SCAN": 1.82}, "barrier_rests_on_an_extended_curve_in": "HSE06 and r²SCAN", "Marcus's_barrier_eV": {"HSE06": 1.03, "DD-r²SCAN": 1.51, "HISS": 1.89, "r²SCAN": 0.52}, "emitted_light_eV": {"HSE06": 1.7, "DD-r²SCAN": 2.04, "HISS": 2.4, "r²SCAN": 1.12}, "its_width_at_0_K_eV": {"HSE06": 0.48, "DD-r²SCAN": 0.49, "HISS": 0.53, "r²SCAN": 0.45}, "absorbed_light_that_frees_the_carrier_eV": {"HSE06": 3.19, "DD-r²SCAN": 3.5, "HISS": 4.02}, "doubts_on_the_cross_section": "In HSE06 the capture releases over three times its relaxation energy, where one vibration gives far too little, and other routes usually take over. An attractive centre often captures much faster through its hydrogen-like states.", "direct_multiphonon_cross_section_at_300_K_cm²": {"HSE06": 9e-22, "DD-r²SCAN": 2.1e-24, "HISS": "under 1e-24", "r²SCAN": 2.9e-18}, "in_HSE06": {"coupling_eV_per_u½Å": 0.025, "coupling_taken_at": "F_N–Mn_Ga(+1)", "Sommerfeld_factor_at_300_K": 15.0, "coefficient_at_300_K_cm³_per_s": 2.4e-14, "cross_section_cm²": {"150 K": 1.7e-22, "450 K": 8e-21}, "its_activation_energy_near_300_K_eV": 0.11}}, "hole_capture": {"reaction": "F_N–Mn_Ga(+1) + h⁺ → F_N–Mn_Ga(+2)", "centre": "repulsive", "energy_released_eV": {"HSE06": 0.72, "DD-r²SCAN": 0.86, "HISS": 0.77, "r²SCAN": 0.55}, "barrier_rests_on_an_extended_curve_in": "DD-r²SCAN and HISS", "barrier_on_the_curves_eV": {"HSE06": 0.0, "DD-r²SCAN": 0.02, "HISS": 0.0, "r²SCAN": 0.0}, "Marcus's_barrier_eV": {"HSE06": 0.0, "DD-r²SCAN": 0.01, "HISS": 0.0, "r²SCAN": 0.0}, "emitted_light_eV": {"DD-r²SCAN": 0.19}, "absorbed_light_that_frees_the_carrier_eV": {"HSE06": 1.51, "DD-r²SCAN": 1.65, "HISS": 1.66, "r²SCAN": 1.24}, "direct_multiphonon_cross_section_at_300_K_cm²": {"HSE06": 1.7e-18, "DD-r²SCAN": 1.2e-18, "HISS": 1.6e-18, "r²SCAN": 1.6e-18}, "its_range_among_the_hybrids_in_decades": 0.2, "in_HSE06": {"coupling_eV_per_u½Å": 0.0055, "coupling_taken_at": "F_N–Mn_Ga(+2)", "Sommerfeld_factor_at_300_K": 0.0056, "coefficient_at_300_K_cm³_per_s": 1.8e-11, "cross_section_cm²": {"150 K": 4.1e-19, "450 K": 3e-18}, "its_activation_energy_near_300_K_eV": 0.04}}, "agreement_between_methods": {"the_level_lies": {"in the gap's lower half": "HSE06, DD-r²SCAN, HISS and r²SCAN"}, "the_lower_barrier_on_the_curves_is": {"the hole's": "HSE06, DD-r²SCAN, HISS and r²SCAN"}, "the_electron's_capture_is": {"inverted": "HSE06, DD-r²SCAN, HISS and r²SCAN"}, "the_hole's_capture_is": {"inverted": "HSE06, DD-r²SCAN and HISS", "not inverted": "r²SCAN"}, "range_of_λ_among_the_hybrids_as_percent_of_its_mean": 10}, "atoms_in_HSE06": {"orbital_that_takes_the_carrier": "By Löwdin's projections at x = 0.5 and one k-point, which can make like atoms differ, it has 40% on Mn1 (mostly d), 23% on N3 (mostly p), 10% on N1 (mostly p) and 10% on N2 (mostly p), and 3% on the half of the atoms that is furthest from the defect.", "bonds_and_near_distances_that_change_most_Å_from_+2_to_+1": ["N1–Mn1 1.902 → 2.019", "N2–Mn1 1.903 → 2.020", "N3–Mn1 1.915 → 2.026", "Ga6–N3 1.975 → 1.900", "Ga4–N1 1.983 → 1.912", "Ga5–N2 1.982 → 1.912"], "columns": "atom | place at x = 0, in Å from the defect's middle | move to x = 1, in Å | moments at x = 0 and 1, in μB | Bader charges likewise", "nearest_atoms": ["F1 | 0.00 1.10 -0.33 | 0.00 0.08 -0.02 | 0.05 0.05 | -0.85 -0.85", "Mn1 | 0.00 -1.10 0.33 | 0.00 0.10 0.05 | 3.74 4.45 | 1.56 1.34", "N1 | -1.67 -1.78 -0.27 | -0.02 -0.04 -0.07 | 0.04 0.07 | -1.66 -1.72", "N2 | 1.67 -1.78 -0.27 | 0.03 -0.04 -0.07 | 0.04 0.07 | -1.66 -1.72", "N3 | 0.00 -0.89 2.23 | 0.00 0.04 0.17 | -0.04 0.07 | -1.58 -1.72", "Ga1 | 1.81 2.03 0.41 | -0.01 0.00 0.01 | 0.01 0.01 | 1.70 1.70", "Ga2 | -1.81 2.03 0.41 | 0.01 0.00 0.01 | 0.01 0.01 | 1.70 1.70", "Ga3 | 0.00 1.00 -2.56 | 0.00 -0.02 0.00 | 0.00 0.01 | 1.70 1.70", "Ga4 | -1.62 -1.78 -2.25 | 0.00 -0.02 0.00 | 0.01 0.02 | 1.69 1.70", "Ga6 | 0.00 0.97 2.90 | 0.00 0.00 0.05 | 0.01 0.02 | 1.70 1.70"]}, "curves_in_HSE06": {"columns": "x | Q in u½Å | the cell's energy in eV above its own minimum, of F_N–Mn_Ga(+2) | of F_N–Mn_Ga(+1). Brackets mark a point that the curve leaves out, as one charge's electrons are changing their state there or before it, and a dash one that wasn't obtained.", "points": ["-1.93 | -3.34 | 2.605 | –", "-1.44 | -2.48 | 1.408 | (3.831)", "-0.96 | -1.66 | 0.612 | 2.522", "-0.49 | -0.84 | 0.151 | 1.449", "0.00 | 0.00 | 0.000 | 0.653", "0.25 | 0.43 | 0.038 | 0.366", "0.50 | 0.86 | 0.146 | 0.162", "0.75 | 1.29 | 0.319 | 0.040", "1.00 | 1.73 | 0.547 | 0.000", "1.47 | 2.53 | (1.021) | 0.136", "1.98 | 3.42 | – | 0.593", "2.52 | 4.35 | – | 1.391", "3.10 | 5.34 | – | 2.589"]}, "host_crystal": {"primitive_cell_Å": ["3.1839 0.0000 0.0000", "-1.5920 2.7574 0.0000", "0.0000 0.0000 5.1846"], "supercell_matrix": [[3, -1, 1], [-2, -3, 2], [1, -2, -2]], "nearest_image_Å": 12.6, "means_over_directions_in_r²SCAN": {"optical_permittivity": 5.43, "static_permittivity": 9.95, "mean_longitudinal_optical_phonon_meV": 91}, "masses_of_one_band_and_valley_in_HSE06": {"electron": {"density_of_states": 0.2, "harmonic_mean": 0.2}, "hole": {"density_of_states": 1.4, "harmonic_mean": 0.51}}}, "run_times": ["HSE06 relaxation and search for lower electronic states in our DFT code, 3 runs (156 atoms): 28 to 41 s each on one H100.", "HSE06 in our DFT code: both charges' relaxations, the points of both curves, and the searches for lower electronic states (156 atoms): 253 s on one H100.", "HSE06 relaxation of the perfect supercell, and band edges in the primitive cell, in our DFT code (156 atoms): 16 s on one H200.", "HSE06 electron–phonon couplings with the band edges in our DFT code (156 atoms): 172 s on one H100.", "DD-r²SCAN in our DFT code: both charges' relaxations, the points of both curves, and the searches for lower electronic states (156 atoms): 347 s on one H100.", "DD-r²SCAN relaxation of the perfect supercell, and band edges in the primitive cell, in our DFT code (156 atoms): 23 s on one H200.", "HISS in our DFT code: both charges' relaxations, the points of both curves, and the searches for lower electronic states (156 atoms): 325 s on one H100.", "HISS relaxation of the perfect supercell, and band edges in the primitive cell, in our DFT code (156 atoms): 27 s on one H200.", "r²SCAN in our DFT code: both charges' relaxations, the points of both curves, and the searches for lower electronic states (156 atoms): 1,362 s on 32 vCPUs (AMD EPYC 9755).", "r²SCAN relaxation of the perfect supercell, and band edges in the primitive cell, in our DFT code (156 atoms): 24 s on 32 vCPUs (AMD EPYC)."]}